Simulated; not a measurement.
{"material": "amorphous C₃₄Si₂₉H₁₉N₁₈ at 2.584 g/cm³", "nominal_atomic_percent": {"C": 34.0, "H": 19.0, "N": 18.0, "Si": 29.0}, "how_its_cells_were_made": "Learned potentials (NEPs) cooled 6 melts of about 114 atoms (starting temperature 4000 K) at 8.7 to 35 K/ps, at the stated density. Of several coolings of each, the amorphous one of lowest energy was annealed by the learned potential PET-MAD. The amorphous ones were 6 from NEP89. VASP, in r²SCAN+rVV10 without spin, then relaxed each glass's atoms at 0 K. Springs hindered gas molecules from forming while it was hot. The density is an input. So fast a quench leaves far more dangling bonds than a real film has, and the composition may really crystallise or unmix.", "cell": "Number 1 of 6. One cell's values scatter about the glass's.", "atoms_in_the_cell": {"C": 39, "H": 22, "N": 20, "Si": 33}, "structure": {"method": "A learned potential's quench, last relaxed in r²SCAN+rVV10 by our DFT code.", "cubic_cell_side_angstrom": 10.294, "positions_angstrom": {"C": [[0.56, 3.2, 9.2], [7.76, 0.72, 0.45], [8.24, 8.49, 4.94], [2.76, 0.69, 5.24], [7.48, 4.95, 4.05], [2.43, 0.12, 6.55], [2.71, 2.94, 10.24], [10.04, 6.77, 2.58], [2.26, 3.0, 2.91], [2.2, 5.06, 8.65], [0.4, 5.82, 6.91], [9.47, 1.24, 8.7], [2.35, 6.89, 3.99], [8.06, 3.6, 0.26], [2.68, 1.45, 9.8], [1.9, 3.74, 9.27], [6.72, 8.25, 0.75], [9.03, 10.28, 1.14], [6.93, 6.83, 7.12], [9.41, 9.02, 0.28], [2.82, 9.78, 4.24], [0.4, 1.7, 9.36], [2.31, 4.5, 6.12], [10.18, 5.72, 5.45], [1.17, 3.92, 3.38], [7.79, 6.01, 7.74], [4.43, 10.24, 1.52], [1.57, 9.25, 6.55], [9.06, 9.74, 4.86], [8.28, 0.01, 2.52], [9.06, 0.27, 3.78], [9.67, 1.27, 7.15], [7.4, 7.16, 1.19], [1.33, 0.82, 9.82], [7.32, 1.12, 1.93], [9.95, 6.21, 9.81], [8.53, 4.14, 3.29], [1.94, 1.69, 2.63], [1.59, 5.21, 7.24]], "H": [[7.43, 8.41, 4.21], [6.5, 4.49, 4.11], [7.72, 9.38, 2.64], [6.97, 6.52, 1.96], [1.99, 1.42, 4.89], [7.4, 1.79, 5.43], [9.64, 2.38, 1.85], [7.26, 4.32, 0.1], [2.92, 1.56, 8.73], [9.88, 0.66, 1.21], [7.5, 5.02, 8.1], [2.16, 3.0, 0.89], [0.34, 1.76, 6.92], [9.66, 1.17, 3.82], [1.99, 3.44, 6.11], [9.34, 0.19, 8.95], [7.41, 6.03, 3.89], [0.86, 1.51, 2.7], [0.05, 3.5, 8.27], [0.49, 3.29, 3.98], [1.58, 8.65, 7.45], [2.52, 0.72, 7.44]], "N": [[4.95, 2.73, 1.98], [1.94, 8.05, 9.41], [5.33, 0.6, 4.12], [4.3, 5.31, 2.71], [4.81, 4.07, 7.55], [6.98, 9.52, 8.02], [4.64, 4.88, 10.26], [5.01, 8.02, 3.32], [1.66, 9.01, 1.7], [7.28, 2.59, 7.92], [4.2, 7.49, 0.6], [4.27, 6.87, 8.15], [4.5, 3.24, 4.78], [5.08, 1.27, 6.89], [5.27, 2.02, 9.61], [4.68, 6.02, 5.43], [9.36, 8.37, 7.41], [4.4, 9.59, 8.91], [2.1, 6.06, 1.13], [5.09, 8.78, 6.12]], "Si": [[1.52, 5.27, 4.61], [9.21, 7.26, 0.93], [7.58, 9.38, 9.79], [3.7, 8.05, 9.31], [7.74, 8.42, 6.81], [1.63, 8.42, 4.85], [1.48, 6.4, 9.83], [8.26, 2.38, 6.48], [4.27, 0.58, 10.07], [4.16, 6.58, 3.88], [4.15, 4.45, 5.97], [4.46, 1.56, 5.28], [5.58, 2.54, 7.96], [10.03, 9.77, 6.52], [1.01, 9.29, 0.03], [9.76, 7.34, 4.45], [8.82, 4.35, 5.18], [10.08, 4.83, 2.41], [7.98, 2.1, 9.45], [9.52, 6.7, 8.03], [5.34, 9.91, 7.47], [3.84, 5.9, 1.13], [4.5, 3.19, 0.35], [5.18, 7.09, 6.68], [5.54, 1.12, 2.44], [5.11, 8.53, 1.6], [1.53, 7.29, 2.3], [9.75, 4.39, 0.11], [4.63, 9.3, 4.46], [4.08, 5.22, 8.65], [4.03, 3.61, 3.11], [8.22, 2.83, 1.99], [2.7, 10.26, 2.43]]}}, "density": {"method": "It's an input.", "g_per_cm3": 2.58}, "pressure": {"method": "The static pressure at that density, in r²SCAN+rVV10 by our DFT code.", "known_error": "It was within 1.5 GPa of VASP's in 19 films. It depends on the quench, and isn't a prediction of a deposited film's stress.", "gpa": -1.3}, "thermal_conductivity": {"method": "Calculated by the harmonic theory of Allen and Feldman, in r²SCAN+rVV10 without spin, by our plane-wave PAW DFT code. That relaxed the cell's atoms again at its volume, to 0.003 eV/Å, and found its force constants by perturbation theory, at 500 eV and the k-point (¼, ¼, ¼). They were interpolated to 4×4×4 wavevectors. The long-ranged forces of the Born charges are left out in this cell, where the filled and empty levels at that k-point, which may be a defect's, lie within 0.5 eV, and the levels there are smeared by 0.05 eV. A mode's diffusivity sums its couplings to the others by the heat flux, and we gave that sum's delta function a Gaussian's standard deviation of 2 meV, which is four spacings of the lower half of the modes. The modes have Bose–Einstein statistics, and the structure is frozen at every temperature. Anharmonicity, the long free paths of sound waves, any electrons' heat and a film's interfaces are left out.", "known_error": "It failed its check, and can read far too low. For 17 films of silicon nitride, silicon and carbon at room temperature, it gave a median 0.7 of the measured value, and 0.4 to 1.0 for eight in ten. It told them apart no better than one constant does. Hydrogenated silicon came out at a third of the measured value, and a bulk diamond-like carbon at under a tenth. Three carbon films read 0.8 to 1.5 at room temperature, and 0.4 to 0.9 at 100 K.", "cautions": ["Some of these results are doubtful; see the notes after them."], "at_300_k_w_per_m_k": 1.25, "along_x_y_and_z_at_300_k_w_per_m_k": [0.917, 1.42, 1.43], "by_temperature_w_per_m_k": {"100 K": 0.482, "150 K": 0.771, "200 K": 0.986, "250 K": 1.14, "300 K": 1.25, "400 K": 1.4, "500 K": 1.48, "600 K": 1.53}, "notes_on_the_results": {"cautions": ["In this cell, halving or doubling the Gaussian changes the value at 300 K by 11%.", "In this cell, halving or doubling the Gaussian changes the value at 100 K by 24%."]}}, "run_times": ["r²SCAN+rVV10 relaxation, perturbation theory and Allen–Feldman sums in our DFT code (114 atoms): 377 s on 16 vCPUs (AMD EPYC)."]}